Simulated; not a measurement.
{"formula": "NaTaBr6", "space_group": "R-3", "property": "relaxed structure and formation energy", "method": {"name": "r²SCAN+rVV10", "program": "dft"}, "notes": ["A learned potential took the relaxation's first steps, and DFT finished it. No distortion of lower symmetry was looked for, except any that an order of spins or orbitals brings, so the crystal may be unstable against one.", "The values with spin–orbit coupling rest on a further run, with no atom moved. All the others leave it out.", "The hull is built from a list of measured and predicted phases of these elements, in the same method. Most of those were relaxed by a learned potential and then loosely by DFT, which in a few left the potential's cell as it was.", "In our tests the cohesive energies of 22 transition metals missed by 0.4 eV per atom on average, and a compound carries its elements' errors in proportion.", "The formation energy is relative to bcc Na, bcc Ta and solid Br₂.", "Our list of phases has no other structure of this formula, so none was compared.", "The gap of a halide in r²SCAN+rVV10 is typically 25 to 35% too narrow, by our tests.", "With spin–orbit coupling a gap in r²SCAN+rVV10 is usually too narrow, so it needn't be nearer the real one than the gap without."], "values": {"formation_energy_eV_per_atom": -1.214, "energy_above_hull_meV_per_atom": 23, "cohesive_energy_eV_per_atom": 3.51, "band_gap_eV": 2.21, "gap_is_direct": false, "least_direct_gap_eV": 2.26, "density_g_per_cm3": 4.76, "volume_Å3_per_atom": 29.78, "magnetic_order": "none", "formation_energy_with_spin_orbit_eV_per_atom": -1.212, "band_gap_with_spin_orbit_eV": 2.02, "least_direct_gap_with_spin_orbit_eV": 2.05, "dimensions_of_bonding": 3, "is_polar": false, "nearest_neighbours_Å": {"Ta–Br": 2.52, "Na–Br": 2.94}, "neighbours": {"Na": "6 Br at 2.94 Å [NaBr₆ octahedron]", "Ta": "6 Br at 2.52 Å [TaBr₆ octahedron]", "Br": "1 Ta at 2.52 Å and 1 Na at 2.94 Å"}, "lowest_mixture_of_other_formulas": [{"formula": "TaBr5", "space_group": "Pnma", "share_of_atoms": 0.75, "formation_energy_eV_per_atom": -1.05, "structure_is_from": "the Materials Project"}, {"formula": "NaBr", "space_group": "Fm-3m", "share_of_atoms": 0.25, "formation_energy_eV_per_atom": -1.8, "structure_is_from": "the Materials Project"}], "energy_above_that_mixture_meV_per_atom": 23}, "structure": {"cell": {"a": 6.683, "c": 18.479}, "sites": [["Na", "3a", 0, 0, 0], ["Ta", "3b", 0, 0, 0.5], ["Br", "18f", 0.0246, 0.3206, 0.4222]], "relaxed_in": "r²SCAN+rVV10", "before_relaxation": {"source": "a calculated one from the Alexandria database", "space_group": "R-3", "cell": {"a": 7.028, "c": 18.921}, "sites": [["Na", "3a", 0, 0, 0], ["Ta", "3b", 0, 0, 0.5], ["Br", "18f", 0.0149, 0.303, 0.4232]]}}, "notes_on_the_results": {"notes": ["Through its 6 Br, Na shares corners with 6 Ta. Through its 6 Br, Ta shares corners with 6 Na.", "No moments survive from a start with parallel spins.", "The band gap is indirect, from a point near k = (0.16, 0.06, 0) to the zone-boundary point k = (0.5, 0, 0.5). The least direct gap lies at Γ. Here k is in the reciprocal axes of the conventional cell."], "on_the_method": {"known_error": "On compounds with a large volume per atom in our tests, it missed measured formation enthalpies by 0.06 eV per atom and volumes by 1.7% on average. Its competing phases and elements may have used any of our builds. Put on one zero, their energies agreed within 0.13 meV per atom in nine of ten, but about one magnetic run in fifty ended in another state."}}, "run_times": {"relaxation_and_ground_state": ["The learned potential PET-MAD, first guess at the structure, which DFT may not use (8 atoms): 14 s on 4 vCPUs (AMD EPYC).", "r²SCAN+rVV10 single point, 3 runs (8 atoms): from 8 s (3×3×3 k-mesh) to 13 s (50 k-points, spin-polarised) on 4 vCPUs (Intel Xeon), summing to 33 s.", "r²SCAN+rVV10 relaxation (8 atoms, 50 k-points, 5 steps): 17 s on 4 vCPUs (Intel Xeon).", "r²SCAN+rVV10 single point with band energies, 3 runs (8 atoms, 50 k-points): from 12 s (bands at 26 k-points) to 14 s (bands at 42 k-points) on 4 vCPUs (Intel Xeon), summing to 38 s.", "r²SCAN+rVV10+SOC single point with band energies, 2 runs (8 atoms, 3×3×3 k-mesh): 5 s (with a search for the band edges over many further k-points) and 6 s (bands at 9 k-points) on 16 vCPUs (Intel Xeon).", "Together these used 9.7 vCPU-minutes."]}}